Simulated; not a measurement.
{"formula": "CaMg2Pd9", "space_group": "P4/mmm", "property": "optical response and colour of a metal", "method": {"name": "r²SCAN", "program": "dft", "known_error": "In our tests on 21 metals, its reflectance near 633 nm missed the measured one by 4 percentage points in the median, but by 19 to 28 in copper, TiN and AuAl₂, and in an earlier test by 38 in VN."}, "notes": ["The spectrum is that of independent particles, without local fields or spin–orbit coupling. The free electrons' damping isn't calculated, but taken as 0.1 eV. The transitions between bands are smeared by 0.1 eV, and their lifetimes, which would smooth peaks and dips, are left out.", "A reflectance is a flat surface's at normal incidence, and the colour is that of its mirror reflection in daylight. They and ε are means over polarisations. The film is free-standing and has that mean ε, and the sunlight is AM1.5G. The sphere is far smaller than the wavelength, and a value for a range is a mean over photon energy. The dip is the lowest clear local minimum from 390 to 750 nm, and its place is only rough.", "The lowest plasmon is taken as the first energy at which ε₁ rises through zero with an ε₂ under 2, or under 5 if that zero is sharp. The strongest peak of energy loss can lie far higher. Over 8 eV ε₁ often grazes zero, so the plasmon can be many eV wide, and another zero could have counted. Its energy hasn't been tested against measurement."], "structure": {"cell": {"a": 3.993, "c": 11.907}, "sites": [["Ca", "1a", 0, 0, 0], ["Mg", "2g", 0, 0, 0.3389], ["Pd", "1c", 0.5, 0.5, 0], ["Pd", "2e", 0, 0.5, 0.5], ["Pd", "2h", 0.5, 0.5, 0.3388], ["Pd", "4i", 0, 0.5, 0.1787]], "relaxed_in": "r²SCAN", "starting_structure": "a calculated one from the Alexandria database"}, "values": {"unscreened_plasma_energy_of_free_electrons_eV": 4.81, "least_unscreened_plasma_energy_over_polarisations_eV": 4.34, "polarisation_of_plasmon_and_onset": "across c", "lowest_plasmon_eV": 8.04, "interband_onset_eV": null, "reflectance_percent": {"450 nm": 55, "550 nm": 56, "633 nm": 54, "650 nm": 55}, "permittivity_at_633_nm": {"ε1": -3.2, "ε2": 16}, "dip_in_reflectance": {"wavelength_nm": 480, "reflectance_percent": 53}, "interband_ε2": {"0.5 eV": 65, "0.75 eV": 43, "1 eV": 32, "1.25 eV": 25, "1.5 eV": 19, "2 eV": 16, "3 eV": 11, "5 eV": 5.3}, "plasmonic_quality_−ε1/ε2_at_633_nm": 0.2, "colour_CIELAB": {"L*": 79, "a*": 0, "b*": 0, "C*": 0}, "sunlight_absorbed_by_an_opaque_piece_percent": 36, "daylight_through_a_10_nm_film_percent": 27, "width_of_hyperbolic_range_eV": 0.0, "absorption_of_a_small_sphere_in_water_um2_per_um3": {"400 to 700 nm": 18, "700 to 1350 nm": 5.8}, "mean_interband_ε2_from_800_to_2500_nm": 34}, "ground_state": {"method": "r²SCAN", "program": "dft", "energy_above_hull_meV_per_atom": 27, "magnetic_order": "none"}, "notes_on_the_results": {"notes": ["The free electrons' plasma energy is 4.81 eV (5.0 across c and 4.3 along c). The plasmon is given for light polarised across c, where the crystal conducts best. With the transitions between bands, the lowest plasmon lies at 8.04 eV, where that polarisation's ε₁ rises through zero and ε₂, with the free electrons' part, is 2.0.", "For light polarised across c, the ε₂ of the transitions between bands is already over 1 at 0.3 eV, the lowest energy that is looked at, so no onset is given. A clear window, in which it stays under 1 just above the plasmon, is looked for only where the plasmon lies under 5 eV.", "The absorption of a small sphere of it in water has no strong, clear peak between 0.5 and 5 eV, but rises to 91 μm² per μm³ by 5 eV. The sphere's plasmon needs ε₁ near −3.5 and a small ε₂.", "From 7.77 eV to 8 eV, the highest that is looked at, ε₁ is negative for one polarisation and positive for another. But to count as hyperbolic it has to be larger in size than ε₂ in both, and no such range is 0.05 eV wide. Within that stretch it comes nearest at 7.97 eV, where ε is −0.10 + 2.0i across c and 0.10 + 2.4i along c."]}, "run_times": {"this_property": ["r²SCAN single point with independent-particle optics (12 atoms, 324 k-points, 162-point k-mesh for the optics, 206 bands, k·p interpolation between the k-points): 5.3 min on 4 vCPUs (Intel Xeon)."]}}